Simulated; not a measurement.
{"formula": "C32H30Cl2N6Pd", "space_group": "C2", "property": "electric field gradients and quadrupole couplings", "method": {"name": "r²SCAN+rVV10", "program": "dft", "known_error": "In our tests on 74 crystals, 83 quadrupole couplings of various elements lay typically 10% from the measured ones, and within 25% four times in five, though small ones can be far off."}, "notes": ["The gradients are for atoms at rest. Vzz is the tensor's principal value of largest size. A coupling is the size of eQVzz/h, for the isotope's tabulated quadrupole moment Q (Stone, IAEA, INDC(NDS)-0833, 2021). A site's number counts its element's sites in the structure's order.", "Our tests had no ²H, and no ¹⁴N in a molecule. Where water or a CH₃, NH₃ or NH₄ group turns, a measured coupling is an average, and can be far smaller.", "The remaining notes are on the crystal's structure and ground state.", "In a crystal of molecules, the gap in r²SCAN+rVV10 was typically 35 to 45% narrower than by G₀W₀ in our tests."], "caution": "Some of these results are doubtful; see the notes after them.", "values": {"sites": {"N1": {"Vzz_1e21_V_per_m2": 4.66, "asymmetry": 0.94, "isotope": "14N", "quadrupole_coupling_size_MHz": 2.3, "highest_NQR_line_MHz": 2.27}, "N2": {"Vzz_1e21_V_per_m2": -4.53, "asymmetry": 0.78, "isotope": "14N", "quadrupole_coupling_size_MHz": 2.24, "highest_NQR_line_MHz": 2.12}, "N3": {"Vzz_1e21_V_per_m2": 8.0, "asymmetry": 0.63, "isotope": "14N", "quadrupole_coupling_size_MHz": 3.96, "highest_NQR_line_MHz": 3.59}, "H1": {"Vzz_1e21_V_per_m2": 2.71, "asymmetry": 0.06, "isotope": "2H", "quadrupole_coupling_size_MHz": 0.187, "highest_NQR_line_MHz": 0.143}, "H2": {"Vzz_1e21_V_per_m2": 2.9, "asymmetry": 0.06, "isotope": "2H", "quadrupole_coupling_size_MHz": 0.2, "highest_NQR_line_MHz": 0.153}, "H3": {"Vzz_1e21_V_per_m2": 2.83, "asymmetry": 0.07, "isotope": "2H", "quadrupole_coupling_size_MHz": 0.196, "highest_NQR_line_MHz": 0.15}, "H4": {"Vzz_1e21_V_per_m2": 2.87, "asymmetry": 0.06, "isotope": "2H", "quadrupole_coupling_size_MHz": 0.198, "highest_NQR_line_MHz": 0.152}, "H5": {"Vzz_1e21_V_per_m2": 2.81, "asymmetry": 0.04, "isotope": "2H", "quadrupole_coupling_size_MHz": 0.194, "highest_NQR_line_MHz": 0.148}, "H6": {"Vzz_1e21_V_per_m2": 2.83, "asymmetry": 0.04, "isotope": "2H", "quadrupole_coupling_size_MHz": 0.195, "highest_NQR_line_MHz": 0.149}, "H7": {"Vzz_1e21_V_per_m2": 2.85, "asymmetry": 0.07, "isotope": "2H", "quadrupole_coupling_size_MHz": 0.197, "highest_NQR_line_MHz": 0.151}, "H8": {"Vzz_1e21_V_per_m2": 2.9, "asymmetry": 0.06, "isotope": "2H", "quadrupole_coupling_size_MHz": 0.2, "highest_NQR_line_MHz": 0.153}, "H9": {"Vzz_1e21_V_per_m2": 2.8, "asymmetry": 0.09, "isotope": "2H", "quadrupole_coupling_size_MHz": 0.193, "highest_NQR_line_MHz": 0.149}, "H10": {"Vzz_1e21_V_per_m2": 2.72, "asymmetry": 0.08, "isotope": "2H", "quadrupole_coupling_size_MHz": 0.188, "highest_NQR_line_MHz": 0.145}, "H11": {"Vzz_1e21_V_per_m2": 2.84, "asymmetry": 0.07, "isotope": "2H", "quadrupole_coupling_size_MHz": 0.196, "highest_NQR_line_MHz": 0.151}, "H12": {"Vzz_1e21_V_per_m2": 2.84, "asymmetry": 0.05, "isotope": "2H", "quadrupole_coupling_size_MHz": 0.197, "highest_NQR_line_MHz": 0.15}, "H13": {"Vzz_1e21_V_per_m2": 2.79, "asymmetry": 0.08, "isotope": "2H", "quadrupole_coupling_size_MHz": 0.192, "highest_NQR_line_MHz": 0.148}, "H14": {"Vzz_1e21_V_per_m2": 2.72, "asymmetry": 0.08, "isotope": "2H", "quadrupole_coupling_size_MHz": 0.188, "highest_NQR_line_MHz": 0.145}, "H15": {"Vzz_1e21_V_per_m2": 2.65, "asymmetry": 0.1, "isotope": "2H", "quadrupole_coupling_size_MHz": 0.183, "highest_NQR_line_MHz": 0.142}, "Pd": {"Vzz_1e21_V_per_m2": null}, "C1": {"Vzz_1e21_V_per_m2": 3.22, "asymmetry": 0.17}, "C2": {"Vzz_1e21_V_per_m2": 3.06, "asymmetry": 0.13}, "C3": {"Vzz_1e21_V_per_m2": -2.0, "asymmetry": 0.97}, "C4": {"Vzz_1e21_V_per_m2": 2.92, "asymmetry": 0.15}, "C5": {"Vzz_1e21_V_per_m2": 3.1, "asymmetry": 0.07}, "C6": {"Vzz_1e21_V_per_m2": 3.01, "asymmetry": 0.15}, "C7": {"Vzz_1e21_V_per_m2": 3.03, "asymmetry": 0.18}, "C8": {"Vzz_1e21_V_per_m2": -3.58, "asymmetry": 0.3}, "C9": {"Vzz_1e21_V_per_m2": -2.3, "asymmetry": 0.57}, "C10": {"Vzz_1e21_V_per_m2": 3.27, "asymmetry": 0.02}, "C11": {"Vzz_1e21_V_per_m2": 2.81, "asymmetry": 0.19}, "C12": {"Vzz_1e21_V_per_m2": 3.23, "asymmetry": 0.04}, "C13": {"Vzz_1e21_V_per_m2": 4.21, "asymmetry": 0.07}, "C14": {"Vzz_1e21_V_per_m2": 4.03, "asymmetry": 0.31}, "C15": {"Vzz_1e21_V_per_m2": 2.39, "asymmetry": 0.68}, "C16": {"Vzz_1e21_V_per_m2": 3.07, "asymmetry": 0.16}, "Cl": {"Vzz_1e21_V_per_m2": 13.1, "asymmetry": 0.14, "Vzz_axis": "towards a neighbouring Pd", "isotope": "35Cl", "quadrupole_coupling_size_MHz": 26.0, "highest_NQR_line_MHz": 13.0}}}, "structure": {"cell": {"a": 16.347, "b": 8.274, "c": 11.9, "beta": 116.8}, "sites": [["N", "4c", 0.1691, 0, 0.0588], ["N", "4c", 0.1759, 0.1821, 0.1831], ["N", "4c", 0.2207, 0.1226, 0.1245], ["H", "4c", -0.0015, 0.3772, 0.8938], ["H", "4c", 0.0246, 0.54, 0.4294], ["H", "4c", 0.0466, 0.9307, 0.3103], ["H", "4c", 0.0653, 0.015, 0.6139], ["H", "4c", 0.0651, 0.6016, 0.2567], ["H", "4c", 0.1093, 0.4604, 0.8193], ["H", "4c", 0.1237, 0.6406, 0.6461], ["H", "4c", 0.143, 0.2806, 0.6769], ["H", "4c", 0.1387, 0.8688, 0.897], ["H", "4c", 0.164, 0.3883, 0.2728], ["H", "4c", 0.1918, 0.3438, 0.4814], ["H", "4c", 0.206, 0.7475, 0.3002], ["H", "4c", 0.2383, 0.8048, 0.0302], ["H", "4c", 0.2421, 0.8836, 0.7613], ["H", "4c", 0.2413, 0.9894, 0.954], ["Pd", "2a", 0, 0.8044, 0], ["C", "4c", 0.0121, 0.2979, 0.8314], ["C", "4c", 0.0124, 0.0466, 0.2827], ["C", "4c", 0.0323, 0.1486, 0.2046], ["C", "4c", 0.0504, 0.0945, 0.6749], ["C", "4c", 0.0749, 0.3448, 0.7889], ["C", "4c", 0.0861, 0.6086, 0.449], ["C", "4c", 0.0941, 0.2437, 0.7103], ["C", "4c", 0.0921, 0.9764, 0.0738], ["C", "4c", 0.0972, 0.0996, 0.1568], ["C", "4c", 0.1091, 0.6405, 0.3522], ["C", "4c", 0.1419, 0.6633, 0.5702], ["C", "4c", 0.1892, 0.7244, 0.3771], ["C", "4c", 0.1992, 0.9098, 0.9793], ["C", "4c", 0.2186, 0.3122, 0.2744], ["C", "4c", 0.222, 0.7484, 0.5954], ["C", "4c", 0.2458, 0.7775, 0.4985], ["Cl", "4c", 0.1152, 0.6008, 0.0654]], "relaxed_in": "r²SCAN+rVV10", "starting_structure": "a measured one from the Crystallography Open Database"}, "ground_state": {"method": "r²SCAN+rVV10", "program": "dft", "energy_above_hull_meV_per_atom": 236, "magnetic_order": "none"}, "notes_on_the_results": {"notes": ["In 10²¹ V/m², Vzz comes out as +4.95 (asymmetry 0.18) at Pd. That isn't given as a value, since it's what is left of large parts that cancel, on which our codes have disagreed.", "Among the atoms of Cl, Vzz lies along 2 different directions.", "By Löwdin's projections, Cl's p orbital along the axis of Vzz holds 1.74 electrons, and the two across it 1.95 each on average. These counts move charge from anions to cations, so they compare only between sites with like neighbours, and to about 0.03 electron. In our tests such counts followed large changes of a gradient, but not always those of about 10%.", "Where the asymmetry is near 1, Vzz's sign and axis say little."]}, "run_times": {"this_property": ["r²SCAN+rVV10 single point with electric field gradients (71 atoms, 60 k-points): 62 s on 16 vCPUs (Intel Xeon).", "r²SCAN+rVV10 single point (71 atoms, 60 k-points): 80 s on 16 vCPUs (Intel Xeon).", "Together these used 38 vCPU-minutes."]}}